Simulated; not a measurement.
{"formula": "Tl3Ba2NpTe6", "space_group": "C2/m", "property": "electric field gradients and quadrupole couplings", "method": {"name": "r²SCAN+rVV10", "program": "dft", "known_error": "In our tests on 74 crystals, none a known magnet or with a U, 83 quadrupole couplings lay typically 10% from the measured ones, but small ones can be far off, and in four salts with nearly degenerate d orbitals Fe's Mössbauer splittings were mostly 1.6 to 3 times too large."}, "notes": ["The gradients are for atoms at rest. Vzz is the tensor's principal value of largest size. A coupling is the size of eQVzz/h, for the isotope's tabulated quadrupole moment Q (Stone, IAEA, INDC(NDS)-0833, 2021). A site's number counts its element's sites in the structure's order.", "Spin–orbit coupling is left out, which can move the gradients at and beside Tl, Np and Te. In our tests it moved some heavy elements' by next to nothing, and Bi's in Bi₂Se₃ by over half.", "We haven't compared a gradient at Tl1 and Tl2 with measurement, so the known error doesn't cover it.", "The gradients are those of the magnetic state, whose order, uneven filling of the orbitals or slight distortion can give a site a gradient or an asymmetry that the structure's symmetry forbids. Where it makes a site's atoms differ, the largest is given. An NQR line leaves out the hyperfine field of that order, which would split it.", "The remaining notes are on the crystal's structure and ground state.", "A partly filled 5f shell has several states in r²SCAN, and a calculation can end in one that is up to 0.1 eV per atom above the lowest, with another gap and another ranking of the magnetic orders. In our tests, r²SCAN's volumes for metals with moments on uranium, plutonium or americium ran from 6% too small to 15% too large.", "The ground state's moments on neptunium are the spins alone, without the orbital moments that spin–orbit coupling brings. The real moments on neptunium, and their order, may be quite different, and in many such metals they vanish.", "The ground state's band edges weren't searched for again with spin–orbit coupling, so its gap with that may be too wide. The ground state's two gaps alone don't show whether spin–orbit coupling has inverted the bands.", "r²SCAN+rVV10 can give a metal moments that are too large, or that the real one lacks, and can choose the wrong order."], "caution": "Some of these results are doubtful; see the notes after them.", "structure": {"cell": {"a": 8.362, "b": 14.351, "c": 8.124, "beta": 109.61}, "sites": [["Tl", "2a", 0, 0, 0], ["Tl", "4g", 0, 0.3318, 0], ["Ba", "4h", 0, 0.1643, 0.5], ["Np", "2d", 0, 0.5, 0.5], ["Te", "4i", 0.2847, 0, 0.7429], ["Te", "8j", 0.2249, 0.3506, 0.733]], "relaxed_in": "r²SCAN+rVV10", "starting_structure": "a calculated one from the Alexandria database"}, "values": {"sites": {"Tl1": {"Vzz_1e21_V_per_m2": 15.2, "asymmetry": 0.15}, "Tl2": {"Vzz_1e21_V_per_m2": -6.42, "asymmetry": 0.29}, "Ba": {"Vzz_1e21_V_per_m2": 4.54, "asymmetry": 0.17, "Vzz_axis": "at 57° to its shortest bond (to Te)", "isotope": "137Ba", "quadrupole_coupling_size_MHz": 25.9, "highest_NQR_line_MHz": 13.0}, "Np": {"Vzz_1e21_V_per_m2": null}, "Te1": {"Vzz_1e21_V_per_m2": -5.63, "asymmetry": 0.53}, "Te2": {"Vzz_1e21_V_per_m2": -7.9, "asymmetry": 0.99}}}, "ground_state": {"method": "r²SCAN+rVV10", "program": "dft", "energy_above_hull_meV_per_atom": 92, "magnetic_order": "antiferromagnetic"}, "notes_on_the_results": {"notes": ["In 10²¹ V/m², Vzz comes out as −2.1 (asymmetry 0.75) at Np. That isn't given as a value, since the f shell may be partly filled, and this calculation can't be relied on for which of its orbitals are filled.", "At Tl1, Tl2, Te1 and Te2, a coarser mesh of k-points may change the gradient by up to a quarter, or by 0.04 × 10²¹ V/m² where it is small.", "Where the asymmetry is near 1, Vzz's sign and axis say little.", "The remaining notes are on the crystal's structure and ground state.", "The ground state's Fermi level lies about 0.2 eV below a gap of about 0.6 eV, with 2 holes between them for every 24 atoms. DFT can miss strong correlation in the 5f bands of neptunium, so the real states at the Fermi level may be quite different."]}, "run_times": {"this_property": ["r²SCAN+rVV10 single point with electric field gradients, 2 runs (24 atoms, spin-polarised): 19 min (108 k-points) and 36 min (256 k-points) on 32 vCPUs (Intel Xeon).", "r²SCAN+rVV10 single point with electric field gradients, with its SCF unconverged (24 atoms, 108 k-points, spin-polarised): 11 min on 16 vCPUs (Intel Xeon).", "Together these used 33 vCPU-hours."]}}